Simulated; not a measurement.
{"series": "Capture at the levels of Ag_Zn in zinc-blende ZnS", "what_changes": "the charge", "about": "These values are gathered from the members' own records, and the series may have further members that aren't given here. A pair of members is compared in the methods that have both. The methods disagree on it if two put it in opposite orders, each by more than any stated margin, and it's otherwise too close to tell if one is within that margin. Signs are counted likewise. A percentage is null where the mean size is within the margin. Agreement between methods doesn't show that they're right.", "quantities": [{"quantity": "the level above the valence band, in eV", "methods_and_checks": ["DFT, in supercells of 120 to 224 sites, with the screened hybrid HSE06, r²SCAN with 1/ε∞ of exact exchange (DD-r²SCAN), the middle-range hybrid HISS and plain r²SCAN. Each has its own band edges and its own curves, along the line between the two charges' minima. A small v is a vacancy. HSE06's levels passed their lab check, missing 55 measured ones, mostly in Si, Ge and GaN, by 0.13 eV on average (10% of the gap), while HISS's and r²SCAN's failed it. HSE06's differences within a host missed by 0.14 eV, nearly their own mean size, its only three in oxides were about 0.4 eV too shallow, and no gate oxide or silicon nitride was checked."], "members": [{"member": "(+1/0)", "note": "It's outside the gap in r²SCAN.", "HSE06": 0.03, "HISS": 0.08, "r²SCAN": -0.01}, {"member": "(0/-1)", "HSE06": 0.6, "DD-r²SCAN": 0.8, "HISS": 0.7, "r²SCAN": 0.4}]}, {"quantity": "the mean of the two charges' relaxation energies, in eV", "methods_and_checks": ["DFT, in supercells of 120 to 224 sites, with the screened hybrid HSE06, r²SCAN with 1/ε∞ of exact exchange (DD-r²SCAN), the middle-range hybrid HISS and plain r²SCAN. Each has its own band edges and its own curves, along the line between the two charges' minima. A small v is a vacancy. These missed their lab check: 20 in HSE06, mostly in GaN, were too large by 0.17 eV on average (53% of their mean), as an offset and not a factor, though changes within a host were good to 28%."], "members": [{"member": "(+1/0)", "note": "HSE06's, DD-r²SCAN's and HISS's rest on an extended curve.", "HSE06": 0.17, "DD-r²SCAN": 0.18, "HISS": 0.24, "r²SCAN": 0.11}, {"member": "(0/-1)", "HSE06": 0.24, "DD-r²SCAN": 0.25, "HISS": 0.29, "r²SCAN": 0.16}], "agreement": {"margin": 0.03, "all methods": {"on_each_member's_sign": {"agree": 2, "disagree": 0}, "on_each_pair's_order": {"disagree": 0}}, "DD-r²SCAN against HSE06": {"on_each_member's_sign": {"agree": 2, "disagree": 0}, "on_each_pair's_order": {"disagree": 0}, "mean_difference": 0.01, "mean_absolute_difference_as_percent_of_the_mean_size": 4.9, "mean_absolute_difference_in_changes_between_members_as_percent_of_their_mean_size": 0.0}, "HISS against HSE06": {"on_each_member's_sign": {"agree": 2, "disagree": 0}, "on_each_pair's_order": {"disagree": 0}, "mean_difference": 0.06, "mean_absolute_difference_as_percent_of_the_mean_size": 29.3, "mean_absolute_difference_in_changes_between_members_as_percent_of_their_mean_size": 28.6}, "r²SCAN against HSE06": {"on_each_member's_sign": {"agree": 2, "disagree": 0}, "on_each_pair's_order": {"disagree": 0}, "mean_difference": -0.07, "mean_absolute_difference_as_percent_of_the_mean_size": 34.1, "mean_absolute_difference_in_changes_between_members_as_percent_of_their_mean_size": 28.6}}}, {"quantity": "the classical barrier to capturing a hole, in eV, where the level is in the gap and the curves give one under 2.5", "methods_and_checks": ["DFT, in supercells of 120 to 224 sites, with the screened hybrid HSE06, r²SCAN with 1/ε∞ of exact exchange (DD-r²SCAN), the middle-range hybrid HISS and plain r²SCAN. Each has its own band edges and its own curves, along the line between the two charges' minima. A small v is a vacancy. These missed their lab check: half of 16 in HSE06 were 0.12 to 2.3 eV where the measured activation energy is under 0.09, so a high one doesn't show that the real capture is slow."], "members": [{"member": "(+1/0)", "note": "DD-r²SCAN's rests on an extended curve.", "HSE06": 0.03, "DD-r²SCAN": 0.0, "HISS": 0.02}, {"member": "(0/-1)", "note": "HSE06's, DD-r²SCAN's, HISS's and r²SCAN's rest on an extended curve."}]}]}